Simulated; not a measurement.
{"formula": "MoO3", "space_group": "P2_1/m", "property": "large polarons", "method": {"name": "r²SCAN+rVV10, by Fröhlich's model and Feynman's solution of it, from the band masses, the Born charges and the vibrations at Γ, with the response to a field in r²SCAN", "program": "dft", "known_error": "In our tests on six simple semiconductors and halides, the electrons' coupling lay within 20% of the value that follows from measurements in five (listed by Devreese, arXiv:cond-mat/0004497) and was half of it in CuCl (whose measured phonon we took from memory), and holes, edges of d or f bands and compounds of Pb, Bi or Po weren't tested."}, "notes": ["Masses are in electron masses, at the polar phonons' energy from each band edge, and α is the Fröhlich coupling. The model leaves out short-range forces, which can trap a carrier whatever its α.", "Here k is in the reciprocal vectors of the cell that is given.", "The remaining notes are on the crystal's structure and ground state.", "The gap in r²SCAN+rVV10 is typically 20 to 30% too narrow, by our tests."], "caution": "Some of these results are doubtful; see the notes after them.", "structure": {"cell": {"a": 3.906, "b": 3.677, "c": 7.077, "beta": 103.55}, "sites": [["Mo", "2e", 0.1672, 0.25, 0.2102], ["O", "2e", 0.2275, 0.25, 0.4517], ["O", "2e", 0.5961, 0.25, 0.1778], ["O", "2e", 0.9438, 0.25, 0.8674]], "relaxed_in": "r²SCAN+rVV10", "starting_structure": "a calculated one from the Materials Project"}, "values": {"electron_frohlich_coupling": 1.98, "electron_polaron_binding_meV": 165, "electron_polaron_mass_m_e": 2.0, "hole_frohlich_coupling": 2.53, "hole_polaron_binding_meV": 213, "hole_polaron_mass_m_e": 3.7, "mean_longitudinal_polar_phonon_meV": 83}, "ground_state": {"method": "r²SCAN+rVV10", "program": "dft", "energy_above_hull_meV_per_atom": 24, "magnetic_order": "none"}, "notes_on_the_results": {"notes": ["ε∞ is 5.07 and ε₀ is 15.6, and 1/ε∞ − 1/ε₀, as a mean over directions, is 0.124. The longitudinal polar modes that screen most lie between 43 and 128 meV.", "Electrons, at the zone-boundary point k = (0, 0, 0.5): the conductivity mass is 1.1, and α uses ⟨√m⟩² = 1.5. Summed over the polar modes, α is 1.98, and with a mean phonon of 81 meV the length √(ħ/2mω) is 5.6 Å. That is only a few atomic spacings, so the model's values are rough. The polaron is bound by 165 meV, and its mass is 2.0. With the band's anisotropy, the coupling is taken to add to the polaron's mass as α = 2.71 would in a round band. By direction and band, the masses run from about 0.61 to 22 or more, so one mass stands for them only roughly.", "Holes, at the zone-boundary point k = (0.5, 0.5, 0): the conductivity mass is 1.8, and α uses ⟨√m⟩² = 2.5, over 2 bands. Summed over the polar modes, α is 2.53, and with a mean phonon of 81 meV the length √(ħ/2mω) is 4.4 Å. The polaron is bound by 213 meV, and its mass is 3.7. With the band's anisotropy, the coupling is taken to add to the polaron's mass as α = 3.43 would in a round band. The bands' mixing, which is left out, would make the polaron heavier. By direction and band, the masses run from about 0.84 to 32 or more, so one mass stands for them only roughly. So heavy a carrier, with so short a length, may really be a small polaron, which this model doesn't describe.", "The remaining notes are on the crystal's structure and ground state.", "The crystal lies 24 meV per atom above another structure of this formula, in space group P2_1/c."]}, "run_times": {"this_property": ["r²SCAN+rVV10 finite-difference Γ-point phonons with their ground state (8 atoms, 90 k-points): 1.8 min on 16 vCPUs (Intel Xeon).", "r²SCAN DFPT permittivity and Born charges with their ground state (8 atoms, 90 k-points, 360-point k-mesh for the field's response in a reduced basis): 51 s on 16 vCPUs (AMD EPYC).", "r²SCAN+rVV10 single point with band energies, 2 runs (8 atoms, 90 k-points, bands at 105 k-points): 7 s each on 4 vCPUs (AMD EPYC).", "Together these used 43 vCPU-minutes."]}}